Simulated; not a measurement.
{"formula": "ThPuS4", "space_group": "P4/mmm", "property": "relaxed structure and formation energy", "method": {"name": "r²SCAN", "program": "dft", "known_error": "On compounds of Pa to Cm in our tests, with or without rVV10, it missed over 50 measured formation enthalpies by 0.07 to 0.08 eV per atom and 147 volumes by 2.2% on average."}, "notes": ["A learned potential took the relaxation's first steps, and DFT finished it. No distortion of lower symmetry was looked for, except any that an order of spins or orbitals brings, so the crystal may be unstable against one.", "The values with spin–orbit coupling rest on a further run, with no atom moved and the spins started along c. All the others leave it out. With Pa to Cm we haven't tested the coupling's effect on the formation energy against measurement, and it can differ much between functionals and between programs.", "The hull is built from a list of measured and predicted phases of these elements, in the same method. Most of those were relaxed by a learned potential and then loosely by DFT, which in a few left the potential's cell as it was.", "In our tests the cohesive energies of Th to Cm missed by up to 1 eV per atom.", "The density takes Pu's mass number as 244.", "Our list of phases has no other structure of this formula, so none was compared.", "A partly filled 5f shell has several states in r²SCAN, and a calculation can end in one that is up to 0.1 eV per atom above the lowest, with another gap and another ranking of the magnetic orders.", "The moments on plutonium are the spins alone, without the orbital moment, which opposes the spin and is usually as large or larger. The real moments on plutonium, and their order, may be quite different, or they may vanish. With five 5f electrons plutonium's real moment is about 1 μB at most, and with six it is zero, so a larger spin here doesn't mean a larger real moment.", "Thorium and plutonium have no stable isotopes, so this crystal is radioactive.", "r²SCAN can choose the wrong magnetic order, or give one to a crystal that really has none."], "caution": "Some of these results are doubtful; see the notes after them.", "structure": {"cell": {"a": 4.675, "c": 6.543}, "sites": [["Th", "1a", 0, 0, 0], ["Pu", "1d", 0.5, 0.5, 0.5], ["S", "4i", 0, 0.5, 0.2568]], "relaxed_in": "r²SCAN", "before_relaxation": {"source": "a calculated one from the Alexandria database", "space_group": "P4/mmm", "cell": {"a": 4.65, "c": 6.57}, "sites": [["Th", "1a", 0, 0, 0], ["Pu", "1d", 0.5, 0.5, 0.5], ["S", "4i", 0, 0.5, 0.2567]]}}, "values": {"formation_energy_eV_per_atom": -2.05, "energy_above_hull_meV_per_atom": 28, "cohesive_energy_eV_per_atom": 5.55, "band_gap_eV": 0.51, "gap_is_direct": false, "least_direct_gap_eV": 0.63, "density_g_per_cm3": 7.02, "volume_Å3_per_atom": 23.83, "magnetic_order": "antiferromagnetic", "kind_of_order_is_decided_in_this_method": true, "net_moment_μB_per_formula_unit": 0.0, "formation_energy_with_spin_orbit_eV_per_atom": -2.054, "band_gap_with_spin_orbit_eV": 0.48, "dimensions_of_bonding": 3, "is_polar": false, "nearest_neighbours_Å": {"Pu–S": 2.83, "Th–S": 2.88}, "neighbours": {"Th": "8 S at 2.88 Å [ThS₈ cube]", "Pu": "8 S at 2.83 Å [PuS₈ cube]", "S": "2 Pu at 2.83 Å and 2 Th at 2.88 Å"}, "lowest_mixture_of_other_formulas": [{"formula": "Pu3S5", "space_group": "Pnma", "share_of_atoms": 0.444, "formation_energy_eV_per_atom": -2.052, "structure_is_by_analogy": true}, {"formula": "Th2S5", "space_group": "Pbcn", "share_of_atoms": 0.389, "formation_energy_eV_per_atom": -2.005, "structure_is_from": "the Materials Project"}, {"formula": "ThS2", "space_group": "Fm-3m", "share_of_atoms": 0.167, "formation_energy_eV_per_atom": -2.315, "structure_is_from": "Alexandria"}], "energy_above_that_mixture_meV_per_atom": 28}, "notes_on_the_results": {"notes": ["Through its 8 S, Th shares edges with 4 Th and 8 Pu. Through its 8 S, Pu shares edges with 8 Th and 4 Pu.", "The formation energy is relative to fcc Th, distorted δ-Pu (not its usual form, antiferromagnetic in r²SCAN, unlike the real metal) and orthorhombic S₈.", "The ThS₂ in the mixture lies 13 meV per atom below a measured form, which is in space group Pnma (COD 7222862).", "The starting structure's symmetry leaves electrons in a partly filled degenerate level, so strains that split it were tried too, and led to this state.", "Spin–orbit coupling, which the search of orders leaves out, splits an f shell's levels by itself, so the real crystal may gain nothing by distorting.", "A distortion to a lower symmetry strains the crystal by up to 0.8%, which is averaged out in the structure that is given.", "Its gap is called direct or indirect in the zone of the magnetic cell, which is twice as large as the crystal's primitive cell and folds its bands. r²SCAN puts the filled 5f levels of plutonium too high and the empty ones too low, so the real gap may be much wider than r²SCAN's.", "Spin–orbit coupling changes the gap by at most a third, and on average narrows the direct gaps by under a third of the least one, so the bands are taken not to be inverted by it."]}, "run_times": {"relaxation_and_ground_state": ["The learned potential PET-OMat, first guess at the structure, which DFT may not use (6 atoms): 9 s on 4 vCPUs (AMD EPYC).", "r²SCAN single point, 26 runs (spin-polarised): from 12 s (6 atoms, 128 k-points, light settings) to 60 s (12 atoms, 128 k-points, light settings) on 4 vCPUs (Intel Xeon), summing to 15 min.", "r²SCAN single point, 3 runs (spin-polarised): from 19 s (24 atoms, 64 k-points, light settings) to 1.9 min (12 atoms, 384 k-points) on 16 vCPUs, summing to 2.8 min.", "r²SCAN relaxation, 5 runs (spin-polarised): from 21 s (6 atoms, 256 k-points, 5 steps) to 47 s (12 atoms, 80 k-points, 6 steps) on 16 vCPUs, summing to 2.9 min.", "r²SCAN single point with band energies, 2 runs (12 atoms, 384 k-points, spin-polarised): 1.9 min (bands at 38 k-points) and 2.6 min (bands at 132 k-points) on 16 vCPUs (Intel Xeon).", "r²SCAN single point with band energies (12 atoms, 45 k-points, bands at 11 k-points, spin-polarised): 60 s on 4 vCPUs (Intel Xeon).", "r²SCAN+SOC single point with band energies, 2 runs (12 atoms, 45 k-points): 3.1 min (bands at 11 k-points) and 14 min (with a search for the band edges over many further k-points) on 16 vCPUs (Intel Xeon).", "Together these used 8.2 vCPU-hours."]}}